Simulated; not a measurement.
{"formula": "YRu3Si2", "space_group": "P6/mmm", "property": "electron–phonon coupling and superconductivity", "method": {"name": "An attempt at harmonic phonons and their coupling to the electrons by linear response in r²SCAN, without spin–orbit coupling", "program": "dft", "known_error": "In our tests, several metals that have been made had an imaginary phonon in PBEsol, and of the 48 that didn't, three had one in r²SCAN."}, "notes": ["The run wasn't on the structure given, but on the one to which it relaxes again in r²SCAN without moments."], "caution": "The crystal's structure or ground state is in some doubt; see the notes after the results.", "values": {"electron_phonon_coupling_lambda": null, "superconducting_temperature_K": null}, "structure": {"cell": {"a": 5.52, "c": 3.63}, "sites": [["Y", "1a", 0, 0, 0], ["Ru", "3g", 0.5, 0, 0.5], ["Si", "2c", "1/3", "2/3", 0]], "relaxed_in": "r²SCAN", "starting_structure": "a calculated one from the Materials Project"}, "ground_state": {"method": "r²SCAN", "program": "dft", "energy_above_hull_meV_per_atom": 113, "magnetic_order": "ferromagnetic", "kind_of_order_is_decided_in_this_method": false}, "notes_on_the_results": {"notes": ["No value is given. The ground state has moments, which a run in PBEsol didn't keep, and this calculation is of the crystal without them.", "In r²SCAN it has an imaginary harmonic phonon, of 14.5i meV at q = (0, 0, 0.5) in the reciprocal axes of the cell that is given. The crystal may distort, or be held by its atoms' own motion, or the functional may be wrong. Over the two modes of that frequency, Si has 63% of the atoms' mean square displacement and Ru 37%. That displacement is 63% in the plane of a and b and 37% along c. Of the mean square motion between Si and its nearest neighbours (Ru), nearly all is across the bonds.", "The remaining notes are on the crystal's structure and ground state.", "The magnetic order is undecided, since the lowest states are too close to rank with confidence. DFT often gives a metal weak moments that the real one lacks, so this one's may not be real.", "The ground state leaves out spin–orbit coupling, which is strong on Ru, and can change or remove the moments, and with them the order and any gap."]}, "run_times": {"this_property": ["r²SCAN single point, 2 runs (6 atoms): 6 s (112 k-points) and 14 s (1,134 k-points) on 4 vCPUs (Intel Xeon).", "r²SCAN relaxation (6 atoms, 490 k-points, 5 steps): 15 s on 4 vCPUs (Intel Xeon).", "r²SCAN relaxation (6 atoms, 1,134 k-points, 5 steps): 5 s on 16 vCPUs (AMD EPYC).", "r²SCAN DFPT electron–phonon coupling with its ground state, Boltzmann resistivity and Eliashberg equations, stopped early after an imaginary phonon (6 atoms, 432 k-points, 16-point q-mesh): 97 s on 16 vCPUs (Intel Xeon).", "Together these used 30 vCPU-minutes."]}}